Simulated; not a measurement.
{"material": "amorphous Mg₀.₆Hf₀.₄O₁.₄ on SiGe", "family": "amorphous insulators on silicon, germanium and other cubic channels", "design": {"channel": "SiGe", "host": "Mg", "guest": "Hf", "share": 0.4, "nitrogen": 0}, "what": "one periodic stack of amorphous Mg₀.₆Hf₀.₄O₁.₄ and SiGe(001), with two interfaces", "formula": "Hf22Mg33Ge44O93Si44", "method": "A stack is periodic, with two abrupt interfaces on SiGe(001), and has no native oxide, interlayer, hydrogen or fixed charge. The insulator has just enough extra anions to take the electrons of the faces' cut bonds. The channel is an unstrained, ordered cell of eight atoms, and not a random alloy. The insulator was melted and quenched between the faces by the learned potential PET-MAD, with every mass set to 25 u, under restraints that keep the channel whole, its back bonds free of anions, the anions apart and the film unpolarised. Then r²SCAN relaxed it for up to about eight steps at one k-point, with the channel's inner planes held, and lined up the two sides by the potentials at their atoms. The insulator's edges are medians over 6 cells of the glass alone, which PET-MAD quenched and r²SCAN relaxed. They are from PBE0 with 1/ε∞ of exact exchange, in one snapshot of PET-MAD's zero-point and 300 K vibrations. The channel's edges are HSE06's at r²SCAN's lattice, with the valence edge raised as spin–orbit coupling raises r²SCAN's. The code is our DFT code, but for the channel's lattice and spin–orbit shift and the glass's ε∞, which are VASP's.", "check_against_measurements": {"summary": "This method failed its check, against internal photoemission from one group on 12 channels and photoemission from seven groups on silicon. Between channels, a change in the insulator's conduction edge over the channel's valence edge was 0.68 eV off (root mean square), where 0.5 was allowed and predicting no change gives 0.70. A change of insulator was 0.69 eV off for electrons, against 0.64, and 0.87 for holes, against 0.92. Without silica, both were about twice as far off as predicting no change. Against internal photoemission, the conduction edges of insulators other than silica lay 0.5 eV too low on silicon, on average, and 0.5 eV too high on germanium. Barriers for holes were 0.7 eV too high on average, and Al₂O₃'s and HfO₂'s on silicon 0.9 to 2.3 eV too high. Nine of the alloy channels weren't compared, SiGe among them. The channel's gap, which the barrier for electrons subtracts, is unchecked, as are the density, the permittivity and the bonds.", "properties": {}}, "caveats": ["The potential feels no long-range field, and it sets where the ions near the interface end up, and so the interface's dipole. Melting eight pairs again in r²SCAN moved their mean barriers by up to 0.7 eV, and the standard errors leave that out.", "A stack has a gap if r²SCAN gives it over 0.3 eV at its one k-point. The others are averaged in, and the mean is unsound if they are the majority.", "By our own rule, a cell is partly crystallised if its cations' strongest Bragg peak is over half a perfect crystal's. Glassy ones have 0.15 to 0.4 of it, and some lie between.", "The hybrid's gaps of these glasses can miss those of real films by about 2 eV either way. Silica's is 9.9 eV against a measured 8.9 (Afanas'ev and Stesmans, 2000)."], "this_stack": {"electron_barrier_ev": 1.239, "hole_barrier_ev": 4.097, "r2scan_gap_at_one_k_point_ev": 1.088}, "mean_of_all_stacks": {"electron_barrier_ev": 1.997, "hole_barrier_ev": 3.338, "percent_with_a_gap": 100.0}, "partly_crystallised": false, "strongest_bragg_peak_of_the_cations": 0.231, "mean_atom_of_the_channel_faces": {"bonds_to_insulator_anions": 2.125, "bonds_to_insulator_cations": 0.25, "bonds_along_the_face": 0.0, "share_with_under_four_bonds": 0.0}, "largest_force_left_ev_angstrom": 0.12, "quench_ps": 13.8, "structure_from_learned_potential": {"lattice_angstrom": [[11.106, 0.0, 0.0], [0.0, 11.106, 0.0], [0.0, 0.0, 30.528]], "sites_fractional": [["Si", 0.0161, 0.0258, 0.4542], ["Ge", 0.2381, 0.2363, 0.4534], ["Si", 0.9906, 0.4783, 0.4596], ["Ge", 0.2372, 0.7685, 0.4587], ["Si", 0.4647, 0.9646, 0.4678], ["Ge", 0.7668, 0.2775, 0.45], ["Si", 0.5195, 0.5139, 0.4524], ["Ge", 0.734, 0.7253, 0.4539], ["Si", 0.1203, 0.3757, 0.4097], ["Ge", 0.3878, 0.1162, 0.4143], ["Si", 0.1166, 0.884, 0.4085], ["Ge", 0.3736, 0.6309, 0.4136], ["Si", 0.6234, 0.3841, 0.4054], ["Ge", 0.8815, 0.1313, 0.4078], ["Si", 0.6107, 0.8748, 0.4157], ["Ge", 0.8874, 0.6206, 0.4109], ["Si", 0.005, 0.2521, 0.3625], ["Ge", 0.251, 0.0041, 0.3649], ["Si", 0.0031, 0.7509, 0.3645], ["Ge", 0.2486, 0.5034, 0.3662], ["Si", 0.503, 0.2471, 0.3653], ["Ge", 0.7431, 0.9989, 0.3675], ["Si", 0.4996, 0.7514, 0.3658], ["Ge", 0.7538, 0.5051, 0.3627], ["Si", 0.1223, 0.125, 0.3183], ["Ge", 0.3778, 0.375, 0.3183], ["Si", 0.1223, 0.625, 0.3183], ["Ge", 0.3778, 0.875, 0.3183], ["Si", 0.6223, 0.125, 0.3183], ["Ge", 0.8778, 0.375, 0.3183], ["Si", 0.6223, 0.625, 0.3183], ["Ge", 0.8778, 0.875, 0.3183], ["Si", 0.0027, 0.0, 0.2729], ["Ge", 0.2472, 0.25, 0.2729], ["Si", 0.0027, 0.5, 0.2729], ["Ge", 0.2472, 0.75, 0.2729], ["Si", 0.5027, 0.0, 0.2729], ["Ge", 0.7472, 0.25, 0.2729], ["Si", 0.5027, 0.5, 0.2729], ["Ge", 0.7472, 0.75, 0.2729], ["Si", 0.1223, 0.375, 0.2274], ["Ge", 0.3778, 0.125, 0.2274], ["Si", 0.1223, 0.875, 0.2274], ["Ge", 0.3778, 0.625, 0.2274], ["Si", 0.6223, 0.375, 0.2274], ["Ge", 0.8778, 0.125, 0.2274], ["Si", 0.6223, 0.875, 0.2274], ["Ge", 0.8778, 0.625, 0.2274], ["Si", 0.0027, 0.25, 0.1819], ["Ge", 0.2472, 0.0, 0.1819], ["Si", 0.0027, 0.75, 0.1819], ["Ge", 0.2472, 0.5, 0.1819], ["Si", 0.5027, 0.25, 0.1819], ["Ge", 0.7472, 0.0, 0.1819], ["Si", 0.5027, 0.75, 0.1819], ["Ge", 0.7472, 0.5, 0.1819], ["Si", 0.1223, 0.125, 0.1364], ["Ge", 0.3778, 0.375, 0.1364], ["Si", 0.1223, 0.625, 0.1364], ["Ge", 0.3778, 0.875, 0.1364], ["Si", 0.6223, 0.125, 0.1364], ["Ge", 0.8778, 0.375, 0.1364], ["Si", 0.6223, 0.625, 0.1364], ["Ge", 0.8778, 0.875, 0.1364], ["Si", 0.0093, 0.9944, 0.0926], ["Ge", 0.2554, 0.2512, 0.0884], ["Si", 0.0013, 0.5037, 0.0884], ["Ge", 0.2474, 0.7505, 0.0898], ["Si", 0.5012, 0.0004, 0.0903], ["Ge", 0.751, 0.247, 0.0891], ["Si", 0.5108, 0.4894, 0.0908], ["Ge", 0.7555, 0.746, 0.0894], ["Si", 0.13, 0.3836, 0.044], ["Ge", 0.3982, 0.136, 0.0399], ["Si", 0.1085, 0.8642, 0.0446], ["Ge", 0.3881, 0.6205, 0.0483], ["Si", 0.6154, 0.356, 0.0421], ["Ge", 0.8976, 0.1244, 0.0463], ["Si", 0.6214, 0.8693, 0.0471], ["Ge", 0.8922, 0.6353, 0.0369], ["Si", 0.0356, 0.2404, 0.9999], ["Ge", 0.2366, 0.0105, 0.0083], ["Si", 0.0337, 0.7102, 0.9739], ["Ge", 0.245, 0.5284, 0.9978], ["Si", 0.5512, 0.1834, 0.9786], ["Ge", 0.7495, 0.0019, 0.0044], ["Si", 0.5297, 0.7145, 0.0024], ["Ge", 0.7341, 0.5024, 0.0007], ["O", 0.5075, 0.5835, 0.6464], ["O", 0.7017, 0.1527, 0.9788], ["O", 0.5996, 0.6183, 0.8107], ["Hf", 0.2739, 0.5019, 0.7519], ["Mg", 0.9231, 0.162, 0.7649], ["O", 0.9407, 0.336, 0.783], ["Mg", 0.4149, 0.2963, 0.7058], ["Mg", 0.0408, 0.9184, 0.7025], ["O", 0.5247, 0.5217, 0.566], ["O", 0.5587, 0.7573, 0.5595], ["Hf", 0.5683, 0.9052, 0.9237], ["O", 0.365, 0.6073, 0.8022], ["Mg", 0.6245, 0.4849, 0.7179], ["O", 0.0695, 0.5875, 0.6263], ["Mg", 0.362, 0.1942, 0.6156], ["O", 0.4662, 0.7811, 0.9603], ["Hf", 0.9313, 0.4535, 0.9117], ["O", 0.3418, 0.1232, 0.6841], ["Mg", 0.8347, 0.2054, 0.9376], ["O", 0.9782, 0.5986, 0.9442], ["O", 0.4202, 0.8683, 0.8831], ["O", 0.7043, 0.8998, 0.6348], ["O", 0.7367, 0.9122, 0.9535], ["O", 0.201, 0.2633, 0.5956], ["O", 0.2501, 0.9473, 0.9554], ["Mg", 0.5849, 0.1688, 0.5362], ["O", 0.7947, 0.7492, 0.5065], ["O", 0.7207, 0.8674, 0.8033], ["Mg", 0.8659, 0.8206, 0.6174], ["O", 0.8781, 0.3843, 0.4732], ["O", 0.2838, 0.4762, 0.9443], ["O", 0.4785, 0.8264, 0.7992], ["O", 0.2575, 0.3104, 0.7439], ["O", 0.8677, 0.4734, 0.6943], ["O", 0.5346, 0.2858, 0.9408], ["Mg", 0.8712, 0.8926, 0.9145], ["O", 0.5693, 0.0553, 0.7894], ["Hf", 0.6364, 0.1961, 0.7491], ["O", 0.0003, 0.7883, 0.578], ["O", 0.1235, 0.117, 0.4724], ["O", 0.7181, 0.4193, 0.6287], ["O", 0.0739, 0.2753, 0.6751], ["O", 0.4603, 0.4951, 0.7422], ["O", 0.4681, 0.8562, 0.7159], ["O", 0.3995, 0.1557, 0.8559], ["O", 0.1904, 0.5013, 0.6896], ["Mg", 0.0846, 0.3777, 0.8179], ["O", 0.0799, 0.8315, 0.7964], ["Hf", 0.4479, 0.985, 0.8322], ["O", 0.639, 0.6694, 0.721], ["O", 0.4765, 0.8155, 0.6324], ["O", 0.9635, 0.2172, 0.5485], ["Mg", 0.3708, 0.3927, 0.5378], ["Hf", 0.7923, 0.0317, 0.6737], ["O", 0.9699, 0.3107, 0.9586], ["Hf", 0.1847, 0.4209, 0.6263], ["O", 0.5966, 0.3132, 0.6951], ["Mg", 0.8325, 0.6519, 0.7135], ["O", 0.6125, 0.6055, 0.9802], ["Mg", 0.3018, 0.7951, 0.9329], ["Mg", 0.184, 0.1744, 0.7082], ["O", 0.8734, 0.6864, 0.7777], ["Hf", 0.2673, 0.5224, 0.8828], ["O", 0.8603, 0.9311, 0.7276], ["Hf", 0.3798, 0.9457, 0.6684], ["Mg", 0.6767, 0.6221, 0.5387], ["O", 0.0901, 0.4533, 0.8758], ["O", 0.7212, 0.2098, 0.4992], ["O", 0.3012, 0.4007, 0.826], ["Mg", 0.0531, 0.6742, 0.7681], ["Mg", 0.4755, 0.709, 0.8522], ["Hf", 0.7524, 0.6907, 0.8398], ["Mg", 0.6025, 0.919, 0.7516], ["Mg", 0.8375, 0.0998, 0.5307], ["O", 0.1445, 0.7467, 0.5054], ["O", 0.897, 0.8003, 0.8584], ["O", 0.808, 0.1874, 0.7187], ["O", 0.6045, 0.0325, 0.8748], ["Hf", 0.4671, 0.6976, 0.7519], ["O", 0.4875, 0.2777, 0.5748], ["Mg", 0.585, 0.4506, 0.9181], ["Hf", 0.5737, 0.9297, 0.5836], ["O", 0.4571, 0.5335, 0.8779], ["O", 0.7585, 0.4443, 0.9443], ["O", 0.1234, 0.1297, 0.9821], ["Mg", 0.0936, 0.0024, 0.9336], ["Mg", 0.1053, 0.9036, 0.6087], ["O", 0.1042, 0.5114, 0.774], ["O", 0.9414, 0.9759, 0.4964], ["Hf", 0.7885, 0.3621, 0.8221], ["O", 0.0424, 0.509, 0.5075], ["O", 0.8029, 0.6804, 0.6488], ["Mg", 0.9281, 0.3958, 0.5402], ["O", 0.9963, 0.3863, 0.6047], ["Hf", 0.5076, 0.458, 0.8125], ["O", 0.7517, 0.1914, 0.803], ["Hf", 0.8763, 0.5259, 0.6235], ["Mg", 0.9648, 0.8055, 0.5163], ["Mg", 0.5442, 0.2053, 0.8844], ["O", 0.6146, 0.3586, 0.8574], ["O", 0.4502, 0.4279, 0.4844], ["O", 0.9294, 0.0371, 0.814], ["O", 0.0225, 0.8249, 0.9393], ["O", 0.1213, 0.974, 0.8693], ["Mg", 0.1423, 0.1697, 0.5375], ["O", 0.4756, 0.2755, 0.776], ["Mg", 0.9833, 0.1429, 0.8646], ["Hf", 0.3158, 0.2281, 0.8049], ["O", 0.2245, 0.6941, 0.8847], ["Hf", 0.4269, 0.6639, 0.5953], ["O", 0.6251, 0.6045, 0.4741], ["O", 0.9526, 0.9533, 0.6486], ["O", 0.8286, 0.5257, 0.8581], ["O", 0.2537, 0.7325, 0.6094], ["Hf", 0.1322, 0.0091, 0.8054], ["O", 0.2965, 0.6759, 0.7236], ["O", 0.3562, 0.8703, 0.477], ["O", 0.2787, 0.5149, 0.579], ["O", 0.8407, 0.1728, 0.6358], ["O", 0.0775, 0.0634, 0.742], ["O", 0.6443, 0.7605, 0.8848], ["O", 0.511, 0.0526, 0.9567], ["O", 0.697, 0.0466, 0.5648], ["Hf", 0.5409, 0.4131, 0.6177], ["O", 0.2635, 0.2722, 0.5086], ["O", 0.8234, 0.5365, 0.5626], ["O", 0.5083, 0.0158, 0.5146], ["O", 0.6725, 0.4099, 0.7747], ["O", 0.1301, 0.197, 0.8235], ["O", 0.6305, 0.0483, 0.7072], ["Hf", 0.8923, 0.8691, 0.7871], ["O", 0.8775, 0.2885, 0.8778], ["O", 0.1099, 0.061, 0.5877], ["Hf", 0.0126, 0.1971, 0.6141], ["Mg", 0.0155, 0.4053, 0.7212], ["O", 0.3731, 0.3602, 0.6474], ["Mg", 0.78, 0.31, 0.6731], ["O", 0.925, 0.0626, 0.9169], ["O", 0.3052, 0.0377, 0.7915], ["Mg", 0.7201, 0.0358, 0.8279], ["Mg", 0.1328, 0.6516, 0.5638], ["O", 0.1785, 0.6752, 0.9789], ["O", 0.4389, 0.0303, 0.6109], ["Mg", 0.0791, 0.7956, 0.8705], ["Hf", 0.1762, 0.6857, 0.6701], ["O", 0.0327, 0.7322, 0.707], ["Mg", 0.6237, 0.7357, 0.6601], ["O", 0.2036, 0.8884, 0.6702]]}, "structure_after_r2scan": {"lattice_angstrom": [[11.106, 0.0, 0.0], [0.0, 11.106, 0.0], [0.0, 0.0, 30.528]], "sites_fractional": [["Si", 0.0103, 0.0245, 0.4531], ["Ge", 0.231, 0.2336, 0.4539], ["Si", 0.9846, 0.4773, 0.4611], ["Ge", 0.2326, 0.7706, 0.4574], ["Si", 0.4581, 0.9643, 0.4667], ["Ge", 0.7611, 0.2776, 0.4499], ["Si", 0.5135, 0.5102, 0.4515], ["Ge", 0.7266, 0.7226, 0.4539], ["Si", 0.1162, 0.3751, 0.4112], ["Ge", 0.3827, 0.1181, 0.4149], ["Si", 0.1128, 0.8833, 0.4078], ["Ge", 0.3677, 0.6303, 0.414], ["Si", 0.6202, 0.383, 0.405], ["Ge", 0.8759, 0.1321, 0.4077], ["Si", 0.6058, 0.8719, 0.4164], ["Ge", 0.8837, 0.6215, 0.4121], ["Si", 0.0027, 0.2517, 0.3627], ["Ge", 0.2494, 0.0029, 0.3645], ["Si", 0.0006, 0.7492, 0.3641], ["Ge", 0.2459, 0.5009, 0.366], ["Si", 0.501, 0.2458, 0.3649], ["Ge", 0.7402, 0.9962, 0.3672], ["Si", 0.4959, 0.7492, 0.3657], ["Ge", 0.7529, 0.503, 0.3626], ["Si", 0.1223, 0.125, 0.3183], ["Ge", 0.3778, 0.375, 0.3183], ["Si", 0.1223, 0.625, 0.3183], ["Ge", 0.3778, 0.875, 0.3183], ["Si", 0.6223, 0.125, 0.3183], ["Ge", 0.8778, 0.375, 0.3183], ["Si", 0.6223, 0.625, 0.3183], ["Ge", 0.8778, 0.875, 0.3183], ["Si", 0.0027, 0.0, 0.2729], ["Ge", 0.2472, 0.25, 0.2729], ["Si", 0.0027, 0.5, 0.2729], ["Ge", 0.2472, 0.75, 0.2729], ["Si", 0.5027, 0.0, 0.2729], ["Ge", 0.7472, 0.25, 0.2729], ["Si", 0.5027, 0.5, 0.2729], ["Ge", 0.7472, 0.75, 0.2729], ["Si", 0.1223, 0.375, 0.2274], ["Ge", 0.3778, 0.125, 0.2274], ["Si", 0.1223, 0.875, 0.2274], ["Ge", 0.3778, 0.625, 0.2274], ["Si", 0.6223, 0.375, 0.2274], ["Ge", 0.8778, 0.125, 0.2274], ["Si", 0.6223, 0.875, 0.2274], ["Ge", 0.8778, 0.625, 0.2274], ["Si", 0.0027, 0.25, 0.1819], ["Ge", 0.2472, 0.0, 0.1819], ["Si", 0.0027, 0.75, 0.1819], ["Ge", 0.2472, 0.5, 0.1819], ["Si", 0.5027, 0.25, 0.1819], ["Ge", 0.7472, 0.0, 0.1819], ["Si", 0.5027, 0.75, 0.1819], ["Ge", 0.7472, 0.5, 0.1819], ["Si", 0.1223, 0.125, 0.1364], ["Ge", 0.3778, 0.375, 0.1364], ["Si", 0.1223, 0.625, 0.1364], ["Ge", 0.3778, 0.875, 0.1364], ["Si", 0.6223, 0.125, 0.1364], ["Ge", 0.8778, 0.375, 0.1364], ["Si", 0.6223, 0.625, 0.1364], ["Ge", 0.8778, 0.875, 0.1364], ["Si", 0.007, 0.9959, 0.0923], ["Ge", 0.2557, 0.2509, 0.0881], ["Si", 0.9995, 0.5041, 0.0884], ["Ge", 0.2433, 0.7531, 0.0902], ["Si", 0.4981, 0.0018, 0.0905], ["Ge", 0.7469, 0.2491, 0.0892], ["Si", 0.5082, 0.4904, 0.0908], ["Ge", 0.7555, 0.7465, 0.089], ["Si", 0.1256, 0.3805, 0.0441], ["Ge", 0.3911, 0.1299, 0.0384], ["Si", 0.1021, 0.8627, 0.044], ["Ge", 0.3809, 0.6203, 0.049], ["Si", 0.6094, 0.3549, 0.0414], ["Ge", 0.8912, 0.1245, 0.0461], ["Si", 0.6166, 0.869, 0.048], ["Ge", 0.8866, 0.6308, 0.0357], ["Si", 0.0285, 0.2377, 0.9997], ["Ge", 0.228, 0.007, 0.0078], ["Si", 0.0241, 0.7048, 0.9754], ["Ge", 0.2393, 0.5248, 0.9983], ["Si", 0.5405, 0.1844, 0.9803], ["Ge", 0.7419, 0.0005, 0.0047], ["Si", 0.5214, 0.7171, 0.0038], ["Ge", 0.7255, 0.5018, 0.0012], ["O", 0.4859, 0.5848, 0.6447], ["O", 0.6923, 0.1509, 0.9803], ["O", 0.5886, 0.6113, 0.8096], ["Hf", 0.2619, 0.4971, 0.7482], ["Mg", 0.9112, 0.1576, 0.7642], ["O", 0.9294, 0.3322, 0.7824], ["Mg", 0.4026, 0.2865, 0.7059], ["Mg", 0.0326, 0.9195, 0.6978], ["O", 0.509, 0.519, 0.5651], ["O", 0.5502, 0.7544, 0.5575], ["Hf", 0.5588, 0.9027, 0.924], ["O", 0.3505, 0.6026, 0.7995], ["Mg", 0.6133, 0.476, 0.7176], ["O", 0.0562, 0.5828, 0.6236], ["Mg", 0.3501, 0.1919, 0.6154], ["O", 0.4568, 0.7802, 0.9612], ["Hf", 0.9197, 0.4501, 0.9118], ["O", 0.3302, 0.1191, 0.6842], ["Mg", 0.8265, 0.1981, 0.9379], ["O", 0.9722, 0.5925, 0.9439], ["O", 0.4115, 0.8618, 0.8823], ["O", 0.6912, 0.8976, 0.6334], ["O", 0.7269, 0.91, 0.9537], ["O", 0.1845, 0.2526, 0.5966], ["O", 0.2416, 0.9442, 0.9546], ["Mg", 0.5771, 0.1694, 0.536], ["O", 0.7869, 0.7437, 0.5069], ["O", 0.7115, 0.8613, 0.802], ["Mg", 0.8622, 0.827, 0.6172], ["O", 0.8726, 0.3827, 0.4741], ["O", 0.2771, 0.4732, 0.9446], ["O", 0.4674, 0.8206, 0.797], ["O", 0.2433, 0.3057, 0.7441], ["O", 0.8583, 0.4705, 0.6938], ["O", 0.5246, 0.2854, 0.9415], ["Mg", 0.8607, 0.8849, 0.9141], ["O", 0.5596, 0.0489, 0.7892], ["Hf", 0.6242, 0.1922, 0.7493], ["O", 0.9913, 0.7858, 0.5766], ["O", 0.1177, 0.1137, 0.4725], ["O", 0.6981, 0.4284, 0.6322], ["O", 0.0588, 0.2621, 0.6751], ["O", 0.4488, 0.4865, 0.7418], ["O", 0.463, 0.8467, 0.7128], ["O", 0.3891, 0.1485, 0.856], ["O", 0.1676, 0.4954, 0.6883], ["Mg", 0.0728, 0.3742, 0.8174], ["O", 0.0689, 0.8255, 0.7954], ["Hf", 0.4379, 0.9794, 0.8315], ["O", 0.6274, 0.6591, 0.7188], ["O", 0.4606, 0.8143, 0.6288], ["O", 0.9542, 0.2075, 0.5495], ["Mg", 0.3641, 0.3903, 0.537], ["Hf", 0.7744, 0.0347, 0.6719], ["O", 0.9603, 0.3063, 0.9584], ["Hf", 0.1653, 0.4122, 0.6253], ["O", 0.5827, 0.3068, 0.6945], ["Mg", 0.8163, 0.6458, 0.7122], ["O", 0.6089, 0.6119, 0.983], ["Mg", 0.2936, 0.7922, 0.9322], ["Mg", 0.1727, 0.1685, 0.7086], ["O", 0.8634, 0.6818, 0.775], ["Hf", 0.2557, 0.517, 0.8833], ["O", 0.8456, 0.9269, 0.7252], ["Hf", 0.3738, 0.9444, 0.6674], ["Mg", 0.6671, 0.618, 0.5379], ["O", 0.0799, 0.4477, 0.8756], ["O", 0.7151, 0.2112, 0.4996], ["O", 0.297, 0.3923, 0.8286], ["Mg", 0.0427, 0.6703, 0.7657], ["Mg", 0.466, 0.7041, 0.8507], ["Hf", 0.7423, 0.6866, 0.8386], ["Mg", 0.5906, 0.9139, 0.7509], ["Mg", 0.8285, 0.0942, 0.5285], ["O", 0.1382, 0.7429, 0.5037], ["O", 0.887, 0.7927, 0.8578], ["O", 0.795, 0.1844, 0.718], ["O", 0.5948, 0.0252, 0.874], ["Hf", 0.4561, 0.69, 0.7501], ["O", 0.4773, 0.2759, 0.5754], ["Mg", 0.5748, 0.4449, 0.9166], ["Hf", 0.563, 0.9284, 0.5809], ["O", 0.4463, 0.5319, 0.8771], ["O", 0.7474, 0.4473, 0.944], ["O", 0.1161, 0.128, 0.9814], ["Mg", 0.0828, 0.9958, 0.9338], ["Mg", 0.1305, 0.8821, 0.5963], ["O", 0.0969, 0.5087, 0.7741], ["O", 0.9348, 0.9724, 0.495], ["Hf", 0.7768, 0.356, 0.8221], ["O", 0.0339, 0.5061, 0.5101], ["O", 0.7962, 0.6823, 0.6476], ["Mg", 0.915, 0.3855, 0.5413], ["O", 0.9794, 0.3768, 0.6065], ["Hf", 0.4948, 0.4512, 0.8122], ["O", 0.742, 0.1853, 0.8027], ["Hf", 0.8641, 0.524, 0.6231], ["Mg", 0.956, 0.8026, 0.5149], ["Mg", 0.5306, 0.1958, 0.8869], ["O", 0.6011, 0.352, 0.8571], ["O", 0.4474, 0.4221, 0.484], ["O", 0.9183, 0.0308, 0.813], ["O", 0.0111, 0.8191, 0.9402], ["O", 0.1092, 0.9677, 0.869], ["Mg", 0.1331, 0.1651, 0.5379], ["O", 0.4614, 0.266, 0.775], ["Mg", 0.973, 0.136, 0.8643], ["Hf", 0.3036, 0.2227, 0.8059], ["O", 0.214, 0.6888, 0.8852], ["Hf", 0.4145, 0.6636, 0.5921], ["O", 0.6191, 0.6003, 0.4736], ["O", 0.9381, 0.9732, 0.6474], ["O", 0.8172, 0.5202, 0.8572], ["O", 0.2384, 0.73, 0.6028], ["Hf", 0.1207, 0.0018, 0.805], ["O", 0.2886, 0.6666, 0.7185], ["O", 0.348, 0.8725, 0.4777], ["O", 0.2623, 0.5036, 0.5785], ["O", 0.8197, 0.1761, 0.6339], ["O", 0.0669, 0.0551, 0.7414], ["O", 0.6365, 0.7566, 0.8839], ["O", 0.5045, 0.0541, 0.9546], ["O", 0.689, 0.0433, 0.5635], ["Hf", 0.5231, 0.4133, 0.6183], ["O", 0.2561, 0.268, 0.5094], ["O", 0.8088, 0.5258, 0.5626], ["O", 0.5007, 0.0143, 0.5143], ["O", 0.6604, 0.3997, 0.774], ["O", 0.118, 0.1916, 0.8229], ["O", 0.613, 0.0461, 0.7066], ["Hf", 0.8817, 0.8644, 0.784], ["O", 0.8656, 0.2822, 0.8778], ["O", 0.1035, 0.0468, 0.5857], ["Hf", 0.9988, 0.1766, 0.6149], ["Mg", 0.0043, 0.3984, 0.7201], ["O", 0.3583, 0.3562, 0.6483], ["Mg", 0.7666, 0.3091, 0.6724], ["O", 0.9148, 0.0559, 0.9168], ["O", 0.2939, 0.0309, 0.7918], ["Mg", 0.7102, 0.0293, 0.8272], ["Mg", 0.1173, 0.6325, 0.5585], ["O", 0.1697, 0.6694, 0.9803], ["O", 0.432, 0.0308, 0.6105], ["Mg", 0.068, 0.7884, 0.8701], ["Hf", 0.1645, 0.6819, 0.6667], ["O", 0.0281, 0.7338, 0.7043], ["Mg", 0.6097, 0.7359, 0.6587], ["O", 0.2002, 0.8815, 0.6662]]}, "definitions": "The barrier for holes is the channel's valence edge less the insulator's, and that for electrons is the insulator's conduction edge less the channel's. By our own rule, the glass's valence edge passes over one filled level for every 20 anions, which in oxides usually puts it 0.2 to 0.7 eV under the highest, and with nitrogen can put it further. Its conduction edge passes over up to as many empty levels that are spread over fewer than ten atoms.", "run_times": ["r²SCAN and HSE06 on the channel's crystal in our DFT code (8 atoms): 40 s on 16 vCPUs (AMD EPYC).", "melt, quench and vibrations of the glass with PET-MAD, 6 runs (113 atoms): 3,678 to 3,972 s each on 4 vCPUs (AMD EPYC).", "r²SCAN relaxation of the glass in our DFT code, 6 runs (113 atoms): 161 to 482 s each on 16 vCPUs (AMD EPYC, Intel Xeon).", "levels of the glass in our DFT code, once with HSE06 and twice with dielectric-dependent PBE0, 6 runs (113 atoms): 420 to 601 s each on 16 vCPUs (AMD EPYC).", "melt and quench of the insulator on the channel with PET-MAD, 10 runs (236 atoms): 1,159 to 1,449 s each on 16 vCPUs (AMD EPYC).", "r²SCAN relaxation of the stack in our DFT code, 10 runs (236 atoms): 202 to 686 s each on 16 vCPUs (AMD EPYC, Intel Xeon)."]}